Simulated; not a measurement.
{"formula": "La2RuSi2", "space_group": "C2/m", "property": "band gap", "method": {"name": "HSE06, without phonons or spin–orbit coupling", "program": "dft", "known_error": "In our tests HSE06 closed several narrow gaps, of up to 0.3 eV, and an optical one of 0.75 eV. A zero can also be false where the real crystal has a lower symmetry."}, "caution": "The crystal's structure or ground state is in some doubt; see the notes after the results.", "structure": {"cell": {"a": 11.667, "b": 4.306, "c": 10.611, "beta": 120.68}, "sites": [["La", "4i", 0.0043, 0, 0.1723], ["La", "4i", 0.1856, 0, 0.5979], ["Ru", "4i", 0.2796, 0, 0.1215], ["Si", "4i", 0.3235, 0, 0.9257], ["Si", "4i", 0.4878, 0, 0.3696]], "relaxed_in": "r²SCAN", "starting_structure": "a calculated one from the Alexandria database"}, "values": {"band_gap_eV": 0.0}, "ground_state": {"method": "r²SCAN", "program": "dft", "energy_above_hull_meV_per_atom": 56, "band_gap_eV": 0.0, "magnetic_order": "ferromagnetic", "kind_of_order_is_decided_in_this_method": false}, "notes_on_the_results": {"notes": ["Neither spin has a gap at the Fermi level in HSE06.", "The remaining notes are on the crystal's structure and ground state.", "The magnetic order is undecided, since a rougher run with opposed spins, which are slight within the atomic spheres, ended near or below parallel spins and wasn't followed up. DFT often gives a metal weak moments that the real one lacks, so this one's may not be real."]}, "run_times": {"this_property": ["HSE06 single point with band energies (10 atoms, 81 k-points, bands at 14 k-points, spin-polarised): 92 s on 16 vCPUs (AMD EPYC)."]}}